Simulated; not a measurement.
{"formula": "Fr3Mn2Br8", "space_group": "R-3m", "property": "relaxed structure and formation energy", "method": {"name": "r²SCAN+U+rVV10 (U = 1.7 eV on Mn)", "program": "dft", "known_error": "On oxides and halides with a U in our tests, it missed measured formation enthalpies by 0.03 eV per atom and volumes by 2% on average."}, "notes": ["DFT took every step of the relaxation. No distortion of lower symmetry was looked for, except any that an order of spins or orbitals brings, so the crystal may be unstable against one.", "The values with spin–orbit coupling rest on a further run, with no atom moved and the spins started along c. All the others leave it out.", "The hull is built from a list of measured and predicted phases of these elements, in the same method. Most of those were relaxed by a learned potential and then loosely by DFT, which in a few left the potential's cell as it was.", "The energies of the metals with a U, and of O₂, F₂ and Cl₂, each have a shift that is fitted to measured formation enthalpies.", "The states at the Fermi level are averaged over about 0.1 eV.", "A label such as Fr1 counts that element's sites, in the structure's order.", "The formation energy is relative to bcc Fr (a calculated form, as the solid has never been made), Mn's fitted energy and solid Br₂.", "Our list of phases has no other structure of this formula, so none was compared.", "Nearly all the compounds of Fr from which the hull is built are copies of like elements' compounds, so a missing competing phase is likelier than usual.", "Francium has no stable isotope, so this crystal is radioactive.", "r²SCAN+U+rVV10 can choose the wrong magnetic order, or give one to a crystal that really has none."], "caution": "Some of these results are doubtful; see the notes after them.", "structure": {"cell": {"a": 7.51, "c": 30.546}, "sites": [["Fr", "3a", 0, 0, 0], ["Fr", "6c", 0, 0, 0.207], ["Mn", "6c", 0, 0, 0.4049], ["Br", "6c", 0, 0, 0.3246], ["Br", "18h", 0.1601, 0.8399, 0.1036]], "relaxed_in": "r²SCAN+U+rVV10 (U = 1.7 eV on Mn)", "before_relaxation": {"source": "a guess, made by putting other elements into another crystal's structure, with its cell estimated from like compounds, by learned potentials and a fit to DFT's volumes", "space_group": "R-3m", "cell": {"a": 7.848, "c": 30.892}, "sites": [["Fr", "3a", 0, 0, 0], ["Fr", "6c", 0, 0, 0.2083], ["Mn", "6c", 0, 0, 0.4092], ["Br", "6c", 0, 0, 0.3283], ["Br", "18h", 0.1618, 0.8382, 0.1036]]}}, "values": {"formation_energy_eV_per_atom": -1.483, "energy_above_hull_meV_per_atom": 82, "band_gap_eV": 0.0, "states_at_fermi_level_per_eV_per_atom": 0.61, "unenhanced_sommerfeld_coefficient_mJ_per_K2_per_mol_of_atoms": 1.45, "density_g_per_cm3": 4.74, "volume_Å3_per_atom": 38.25, "magnetic_order": "ferromagnetic", "kind_of_order_is_decided_in_this_method": false, "net_moment_μB_per_formula_unit": 9.0, "formation_energy_with_spin_orbit_eV_per_atom": -1.483, "band_gap_with_spin_orbit_eV": 0.0, "states_at_fermi_level_with_spin_orbit_per_eV_per_atom": 0.54, "dimensions_of_bonding": 3, "is_polar": false, "nearest_neighbours_Å": {"Mn–Br": 2.45, "Fr–Br": 3.59}, "neighbours": {"Fr1": "12 Br (6 at 3.79 and 6 at 4.34 Å) [distorted FrBr₁₂ icosahedron]", "Fr2": "10 Br (1 at 3.59, 3 at 3.78 and 6 at 3.82 Å)", "Mn": "4 Br (1 at 2.45 and 3 at 2.46 Å) [MnBr₄ tetrahedron, angles 105 to 114°]", "Br1": "1 Mn at 2.45 Å and 4 Fr (1 at 3.59 and 3 at 4.34 Å)", "Br2": "1 Mn at 2.46 Å and 4 Fr (1 at 3.78, 1 at 3.79 and 2 at 3.82 Å)"}, "lowest_mixture_of_other_formulas": [{"formula": "FrMnBr3", "space_group": "P6_3/mmc", "share_of_atoms": 0.769, "formation_energy_eV_per_atom": -1.622, "structure_is_by_analogy": true}, {"formula": "FrBr3", "space_group": "Pnma", "share_of_atoms": 0.154, "formation_energy_eV_per_atom": -1.066, "structure_is_by_analogy": true}, {"formula": "FrBr", "space_group": "Pm-3m", "share_of_atoms": 0.077, "formation_energy_eV_per_atom": -1.992, "structure_is_by_analogy": true}], "energy_above_that_mixture_meV_per_atom": 82}, "notes_on_the_results": {"notes": ["The relaxed crystal is itself among the listed phases, one built by analogy with a form of Cs₃Mn₂Br₈.", "The magnetic order is undecided, since the lowest states are too close to rank with confidence.", "The Mn ions lie on a symmetry axis and, by a rough count from the net moment, may have their d level partly filled. Uniform strains that split it led to no clearly lower state, but no run started from a Jahn–Teller distortion that alternates from ion to ion. So r²SCAN+U+rVV10 could have missed a gap that needs such a distortion, or an order of the orbitals or charges.", "Occupations of the d shells' natural orbitals, out of 1 for each spin, with U = 1.7 eV on Mn: Mn, majority 1.00 × 2, 0.99, 0.95 × 2 and minority 0.10 × 2, 0.09, 0.04 × 2.", "The electrons with a U may settle in several states, and this is the lowest that a search found in this cell.", "The crystal comes out as a metal with its U, which suits insulators: a U favours moments, and an order of charges or orbitals that would open a gap can be missed."]}, "run_times": {"relaxation_and_ground_state": ["r²SCAN+U+rVV10 single point, 5 runs (13 atoms, spin-polarised): from 34 s (16 k-points, light settings) to 2.1 min (25 k-points) on 4 vCPUs, summing to 5.7 min.", "r²SCAN+U+rVV10 single point, 13 runs (spin-polarised, light settings): from 14 s (13 atoms, 49 k-points) to 88 s (13 atoms, 128 k-points) on 16 vCPUs, summing to 9.8 min.", "r²SCAN+U+rVV10 single point (52 atoms, 64 k-points, spin-polarised, light settings): 3.0 min on 32 vCPUs (Intel Xeon).", "r²SCAN+U+rVV10 search for the lowest filling of the orbitals, 2 runs (13 atoms, 2×2×2 k-mesh, spin-polarised, light settings): 38 s to 1.7 min each on 4 vCPUs (Intel Xeon).", "r²SCAN+U+rVV10 relaxation, 3 runs (spin-polarised): from 79 s (13 atoms, 196 k-points, 2 steps) to 4.5 min (13 atoms, 108 k-points, 11 steps) on 16 vCPUs (Intel Xeon), summing to 9.2 min.", "r²SCAN+U+rVV10 single point with band energies, 2 runs (13 atoms, 196 k-points, spin-polarised): 67 s (bands at 45 k-points) and 70 s (bands at 68 k-points) on 16 vCPUs (Intel Xeon).", "r²SCAN+U+rVV10 single point with density of states (13 atoms, 49 k-points, 392-point k-mesh for the density of states, spin-polarised): 48 s on 16 vCPUs (Intel Xeon).", "r²SCAN+U+rVV10+SOC single point with density of states (13 atoms, 49 k-points, 392-point k-mesh for the density of states): 6.7 min on 16 vCPUs (Intel Xeon).", "Together these used 9.8 vCPU-hours."]}}